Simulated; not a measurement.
{"formula": "KUNb6Cl18", "space_group": "R3", "property": "magnetic ground state among collinear orders", "method": {"name": "r²SCAN+U (U = 1 eV on uranium)", "program": "dft", "known_error": "On oxides and halides of Ce and uranium we have tested it on only two measured magnets, which are too few to give its error."}, "notes": ["The moments are spins alone, and a site's is that within a sphere whose radius is about 0.4 of its atom's shortest bond.", "The values with spin–orbit coupling rest on a further run, with no atom moved and the spins started along c. All the others leave it out. A small change in an actinide's spin doesn't show that the coupling matters little.", "The moments on uranium are the spins alone, without the orbital moment, which opposes the spin and is usually as large or larger. The real moments on uranium, and their order, may be quite different, or they may vanish.", "In our tests on UO₂, CeO₂ and CeF₃, the gap in r²SCAN+U was about 1 to 3 eV too narrow (against the measured gaps in Chen and Kaltsoyannis, J. Phys. Chem. C 126, 11426, 2022; Lukens et al., Chemical Science, 2023; and Itoh et al., Journal of Luminescence, 2009).", "With spin–orbit coupling a gap in r²SCAN+U is usually too narrow, so it needn't be nearer the real one than the gap without."], "caution": "Some of these results are doubtful; see the notes after them.", "values": {"magnetic_order": "ferromagnetic", "kind_of_order_is_decided_in_this_method": false, "net_moment_μB_per_formula_unit": 3.0, "magnetisation_T": 0.053, "site_moments_μB": {"U": 2.7}, "with_spin_orbit": {"sizes_of_spin_moments_μB": {"U": 2.59}, "net_spin_moment_μB_per_formula_unit": 2.9}, "without_it_on_the_same_k_points": {"sizes_of_spin_moments_μB": {"U": 2.7}, "net_spin_moment_μB_per_formula_unit": 3.0}, "list_of_orders": [{"order": "spins opposed in 2/3 of the U–U pairs at 9.44 Å and 1/3 at 10.21 Å", "energy_meV_per_magnetic_atom": -0.2}, {"order": "spins opposed in 2/3 of the U–U pairs at 9.44 Å and 2/3 at 10.21 Å", "energy_meV_per_magnetic_atom": -0.1}, {"order": "spins opposed in none of the U–U pairs at 9.44 Å and all at 10.21 Å", "energy_meV_per_magnetic_atom": -0.1}, {"order": "parallel spins", "energy_meV_per_magnetic_atom": 0}]}, "structure": {"cell": {"a": 9.435, "c": 25.912}, "sites": [["K", "3a", 0, 0, 0.0012], ["U", "3a", 0, 0, 0.2789], ["Nb", "9b", 0.0367, 0.1938, 0.8257], ["Nb", "9b", 0.1771, 0.7042, 0.4008], ["Cl", "9b", 0.0284, 0.2532, 0.2185], ["Cl", "9b", 0.0438, 0.2289, 0.6713], ["Cl", "9b", 0.0627, 0.2532, 0.4469], ["Cl", "9b", 0.1093, 0.7014, 0.0079], ["Cl", "9b", 0.1432, 0.7285, 0.7794], ["Cl", "9b", 0.1489, 0.7103, 0.5554]], "relaxed_in": "r²SCAN+U (U = 1 eV on uranium)", "starting_structure": "a guess, made by putting other elements into another crystal's structure, and relaxing or resizing it with learned potentials"}, "ground_state": {"method": "r²SCAN+U", "program": "dft", "energy_above_hull_meV_per_atom": 0}, "notes_on_the_results": {"notes": ["By their coarse meshes of k-points, the list's energies can be several meV off.", "The magnetic order is undecided, since the lowest states are too close to rank with confidence. One of them has opposed spins and no net moment, and the values are for another. The spins lie 9.4 Å or more apart and hardly couple, so they would be paramagnetic at all but the lowest temperatures.", "This is the lowest state found from five collinear starts. The list's distances and energies, per U, are from rougher runs with fewer k-points, on the structure relaxed from parallel spins. With the full k-points, and relaxed only where that promised a gain, the best other state lies within 0.1 meV per U of it. The list leaves out the state without moments, which lies at +2548.", "The electrons with a U may settle in several states, and this is the lowest that a search found in this cell. A run that starts from free atoms' orbitals, with high parallel spins, ends instead in a metal. That lies 19 meV per atom above the lowest state that a search of the orbitals finds, with both on a starting guess that a learned potential had relaxed and DFT hadn't."]}}